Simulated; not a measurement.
{"formula": "WNi5Cu2", "space_group": "I4/mmm", "property": "Bader charges", "method": {"name": "r²SCAN, with Bader's analysis of the density", "program": "our DFT code", "known_error": "In our tests on over 100 crystals, our DFT code's and VASP's mean charges of an element differed by 0.01 e in the median, and by about 0.3 e at most, in perchlorates, where our DFT code's match a calculation with all the electrons."}, "notes": ["Sites are numbered by element in the order of the structure's list, and are given only where an element's atoms differ by 0.05 e or more.", "A Bader charge is not an oxidation state: in a salt it's usually smaller, and in an alloy it also counts how the atoms share the space.", "Our own script averages the atoms' charges, and gives any maximum of the density on a bond between two like atoms of a non-metal or metalloid to those atoms.", "Electrons between the atoms, as in an electride, count as an atom's unless the density has a maximum there.", "The values leave out spin–orbit coupling."], "structure": {"cell": {"a": 3.595, "c": 13.966}, "sites": [["W", "2a", 0, 0, 0], ["Ni", "2b", 0, 0, 0.5], ["Ni", "8g", 0, 0.5, 0.1242], ["Cu", "4e", 0, 0, 0.2528]], "relaxed_in": "r²SCAN", "starting_structure": "a calculated one from the Alexandria database"}, "values": {"mean_charges_e": {"W": 0.87, "Ni": -0.18, "Cu": 0.01}, "charges_of_unlike_sites_e": {"Ni1": -0.23, "Ni2": -0.16}, "mean_basin_volumes_Å3": {"W": 13.1, "Ni": 11.0, "Cu": 11.2}}, "ground_state": {"method": "r²SCAN", "program": "our DFT code", "energy_above_hull_meV_per_atom": 29, "magnetic_order": "none"}, "run_times": {"this_property": ["Our DFT code, r²SCAN single point with Bader charges (8 atoms, 1,125 k-points): 37 s on 4 vCPUs (AMD EPYC)."]}}